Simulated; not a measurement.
{"formula": "AcGa3(BO3)4", "space_group": "R32", "property": "effective masses", "method": {"name": "r²SCAN without spin–orbit coupling or phonons, as the bare bands' conductivity masses, averaged over each edge's carriers at 300 K", "program": "The DFT code and BoltzTraP2 26.3.1"}, "notes": ["A carrier's mass is the harmonic mean over directions.", "The distance to the next band is the least at one k-point, among the states within 0.1 eV of the edge.", "Spin–orbit coupling on its heavy atoms can change the masses markedly.", "The remaining notes are on the crystal's structure and ground state.", "The gap in r²SCAN is typically 20 to 30% too narrow, by our tests."], "caution": "Some of these results are doubtful; see the notes after them.", "values": {"electron_mass_mₑ": 0.56, "electron_masses_by_direction_mₑ": {"in the ab plane": 0.5, "along c": 0.74}, "electron_density_of_states_mass_mₑ": 0.55, "effective_density_of_conduction_states_at_300_K_per_cm3": 1e+19, "conduction_bottom_at": "Γ", "distance_to_the_next_conduction_band_eV": 1.74, "hole_mass_mₑ": 3.8, "hole_masses_by_direction_mₑ": {"in the ab plane": 2.7, "along c": 17}, "hole_density_of_states_mass_mₑ": 4.8, "effective_density_of_valence_states_at_300_K_per_cm3": 2.7e+20, "valence_top_at": "Γ", "distance_to_the_next_valence_band_eV": 0.35}, "structure": {"cell": {"a": 9.578, "c": 7.645}, "sites": [["Ga", "9d", 0.5538, 0, 0], ["Ac", "3a", 0, 0, 0], ["B", "3b", 0, 0, 0.5], ["B", "9e", 0.4413, 0, 0.5], ["O", "9e", 0.5876, 0, 0.5], ["O", "9e", 0.8545, 0, 0.5], ["O", "18f", 0.0297, 0.2206, 0.1944]], "relaxed_in": "r²SCAN", "starting_structure": "a calculated one from the Alexandria database"}, "ground_state": {"method": "r²SCAN", "program": "dft", "energy_above_hull_meV_per_atom": 34, "magnetic_order": "none"}, "notes_on_the_results": {"on_the_method": {"known_error": "We have no test on bands as narrow as its holes', whose masses depend strongly on the functional, and whose real carriers often hop as small polarons, while in our tests the electrons' masses of 12 semiconductors were 8% off HSE06's."}}, "run_times": {"this_property": ["r²SCAN single point with band energies (20 atoms, 54 k-points, bands at 44 k-points): 50 s on 4 vCPUs (Intel Xeon).", "r²SCAN single point with band energies, 4 runs (20 atoms, 54 k-points): from 8 s (bands at 67 k-points) to 77 s (bands at 259 k-points) on 16 vCPUs, summing to 2.9 min.", "BoltzTraP2, band interpolation and Boltzmann transport (20 atoms, 4 bands, 338 irreducible k-points): 4 s on 4 vCPUs (AMD EPYC).", "Together these used 50 vCPU-minutes."]}}